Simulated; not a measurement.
{"formula": "NiBi3", "space_group": "Pnma", "property": "phonon spectrum", "method": {"name": "harmonic phonons by finite displacements in r²SCAN+rVV10", "program": "The DFT code for the forces and phonopy 4.13 for the interpolation, with our own scripts for the force constants and sums", "known_error": "In our tests on crystals that r²SCAN makes metals without moments, the entropy at 298 K was typically 2% from the measured one and at worst 13% too low (13 crystals), the highest optical frequency at Γ, without any longitudinal shift, typically 4% and at worst 14% (14), and the zone's boundary wasn't tested."}, "notes": ["The force constants are from frozen waves at 12 distinct wavevectors, on a superlattice that is at least 16 Å across.", "The k-mesh stands for a supercell 40 Å across, and not the 48 or more that we aim at in a metal, to keep within our limits on one calculation's memory and time. The softest waves were calculated again with more k-points.", "The electrons are smeared by 0.15 eV, which weakens any anomaly that comes from the Fermi surface.", "The sums over the modes are given whether or not the crystal survives to each temperature, and leave out anharmonicity, thermal expansion and the electrons' part.", "The k-points can move a metal's low modes far: in our tests a denser mesh raised one by half in one metal, and made a large imaginary one real in another.", "An instability that the Fermi surface causes between the calculated wavevectors could be missed, as could a weak one to a uniform strain.", "The Debye temperature is that of a Debye spectrum with the same mean frequency, and can lie far from the usual one, which rests on the sound waves.", "The dispersion's lines are in the reciprocal axes of the conventional cell, and run from Γ up to the wave that doubles the primitive cell. A point with * is interpolated, which is least sure for the lowest branches, and can make a real mode imaginary.", "Wavevectors q are in the reciprocal axes of the conventional cell.", "The vibrations are calculated without spin–orbit coupling, which can shift them with such heavy atoms."], "values": {"has_imaginary_modes": false, "highest_frequency_cm-1": 209, "optical_frequencies_at_gamma_cm-1": [20, 23, 24, 30, 37, 38, 38, 42, 42, 46, 46, 48, 51, 52, 57, 60, 62, 65, 66, 66, 68, 69, 71, 74, 76, 77, 78, 79, 84, 84, 85, 111, 115, 148, 151, 157, 158, 170, 172, 179, 183, 194, 194, 203, 204], "frequencies_at_zone_boundary_cm-1": {"q = (0, 0, 1/2)": [14, 14, 16, 16, 28, 28, 29, 29, 40, 40, 43, 43, 46, 46, 46, 46, 56, 56, 60, 60, 63, 63, 69, 69, 73, 73, 75, 75, 76, 76, 79, 79, 86, 86, 114, 114, 150, 150, 158, 158, 171, 171, 180, 180, 194, 194, 204, 204], "q = (1/2, 0, 0)": [18, 18, 21, 21, 27, 27, 30, 30, 32, 32, 41, 41, 48, 48, 49, 49, 57, 57, 62, 62, 64, 64, 66, 66, 70, 70, 73, 73, 78, 78, 80, 80, 84, 84, 113, 113, 151, 151, 158, 158, 170, 170, 181, 181, 193, 193, 205, 205], "q = (1/2, 0, 1/2)": [20, 20, 21, 21, 24, 24, 30, 30, 33, 33, 49, 49, 49, 49, 50, 50, 55, 55, 63, 63, 65, 65, 67, 67, 70, 70, 73, 73, 78, 78, 83, 83, 83, 83, 114, 114, 151, 151, 158, 158, 171, 171, 180, 180, 193, 193, 205, 205], "q = (1/2, 1/2, 1/2)": [23, 23, 23, 23, 39, 39, 39, 39, 52, 52, 52, 52, 57, 57, 57, 57, 60, 60, 60, 60, 65, 65, 65, 65, 79, 79, 79, 79, 85, 85, 85, 85, 96, 96, 96, 96, 152, 152, 152, 152, 156, 156, 156, 156, 207, 207, 207, 207], "q = (0, 1/2, 0)": [23, 23, 30, 30, 36, 36, 41, 41, 45, 45, 45, 45, 54, 54, 54, 54, 57, 57, 63, 63, 64, 64, 67, 67, 77, 77, 83, 83, 83, 83, 88, 88, 93, 93, 98, 98, 153, 153, 153, 153, 155, 155, 156, 156, 206, 206, 207, 207], "q = (1/2, 1/2, 0)": [24, 24, 24, 24, 38, 38, 38, 38, 53, 53, 53, 53, 56, 56, 56, 56, 60, 60, 60, 60, 66, 66, 66, 66, 79, 79, 79, 79, 85, 85, 85, 85, 96, 96, 96, 96, 152, 152, 152, 152, 156, 156, 156, 156, 206, 206, 206, 206], "q = (0, 1/2, 1/2)": [26, 26, 30, 30, 38, 38, 39, 39, 45, 45, 46, 46, 53, 53, 53, 53, 58, 58, 62, 62, 64, 64, 68, 68, 73, 73, 82, 82, 84, 84, 86, 86, 96, 96, 97, 97, 152, 152, 153, 153, 155, 155, 157, 157, 206, 206, 206, 206]}, "dispersion_cm-1": {"(ζ, 0, 0)": {"ζ = 0": [0, 0, 0, 20, 23, 24, 30, 37, 38, 38, 42, 42, 46, 46, 48, 51, 52, 57, 60, 61, 65, 66, 66, 68, 69, 71, 74, 75, 77, 78, 79, 84, 85, 85, 111, 115, 148, 151, 157, 158, 170, 172, 179, 183, 194, 194, 203, 204], "ζ = 1/4*": [9, 11, 18, 21, 23, 24, 31, 34, 36, 36, 39, 40, 48, 48, 49, 51, 55, 58, 59, 62, 64, 65, 67, 67, 70, 71, 74, 75, 75, 78, 80, 83, 84, 85, 112, 115, 149, 151, 158, 158, 170, 172, 179, 182, 194, 194, 204, 204], "ζ = 1/2": [18, 18, 21, 21, 27, 27, 30, 30, 32, 32, 41, 41, 48, 48, 49, 49, 57, 57, 62, 62, 64, 64, 66, 66, 70, 70, 73, 73, 78, 78, 80, 80, 84, 84, 113, 113, 151, 151, 158, 158, 170, 170, 181, 181, 193, 193, 205, 205]}, "(0, ζ, 0)": {"ζ = 0": [0, 0, 0, 20, 23, 24, 30, 37, 38, 38, 42, 42, 46, 46, 48, 51, 52, 57, 60, 61, 65, 66, 66, 68, 69, 71, 74, 75, 77, 78, 79, 84, 85, 85, 111, 115, 148, 151, 157, 158, 170, 172, 179, 183, 194, 194, 203, 204], "ζ = 1/4": [19, 25, 26, 27, 28, 34, 36, 39, 40, 44, 44, 45, 46, 50, 53, 53, 59, 61, 62, 62, 64, 66, 69, 70, 71, 71, 76, 77, 77, 81, 83, 85, 86, 91, 107, 107, 148, 150, 156, 156, 161, 161, 170, 170, 200, 200, 207, 208], "ζ = 1/2": [23, 23, 30, 30, 36, 36, 41, 41, 45, 45, 45, 45, 54, 54, 54, 54, 57, 57, 63, 63, 64, 64, 67, 67, 77, 77, 83, 83, 83, 83, 88, 88, 93, 93, 98, 98, 153, 153, 153, 153, 155, 155, 156, 156, 206, 206, 207, 207]}, "(0, 0, ζ)": {"ζ = 0": [0, 0, 0, 20, 23, 24, 30, 37, 38, 38, 42, 42, 46, 46, 48, 51, 52, 57, 60, 61, 65, 66, 66, 68, 69, 71, 74, 75, 77, 78, 79, 84, 85, 85, 111, 115, 148, 151, 157, 158, 170, 172, 179, 183, 194, 194, 203, 204], "ζ = 1/4*": [8, 9, 15, 19, 21, 25, 30, 37, 38, 40, 42, 43, 45, 46, 46, 50, 53, 57, 59, 62, 64, 65, 67, 69, 71, 71, 75, 75, 77, 78, 78, 82, 85, 86, 112, 115, 149, 151, 157, 158, 170, 172, 179, 182, 194, 194, 203, 204], "ζ = 1/2": [14, 14, 16, 16, 28, 28, 29, 29, 40, 40, 43, 43, 46, 46, 46, 46, 56, 56, 60, 60, 63, 63, 69, 69, 73, 73, 75, 75, 76, 76, 79, 79, 86, 86, 114, 114, 150, 150, 158, 158, 171, 171, 180, 180, 194, 194, 204, 204]}}, "density_of_states": {"bin_width_cm-1": 20, "percent_of_modes": [3, 15, 18, 24, 12, 3, 0, 11, 5, 3, 6]}, "mean_frequency_cm-1": 88, "mean_frequency_by_element_cm-1": {"Ni": 160, "Bi": 64}, "debye_temperature_of_the_mean_frequency_K": 168, "widest_gap_cm-1": 33, "branch_groups": [{"branches": 36, "range_cm-1": [0, 115], "kinetic_energy_percent": {"Bi": 96}}, {"branches": 8, "range_cm-1": [148, 183], "kinetic_energy_percent": {"Ni": 86, "Bi": 14}}, {"branches": 4, "range_cm-1": [193, 209], "kinetic_energy_percent": {"Ni": 92}}], "zero_point_energy_meV_per_atom": 16.3, "vibrational_free_energy_meV_per_atom": {"50 K": 14, "100 K": 3, "200 K": -33, "298 K": -81, "600 K": -272, "1000 K": -586}, "vibrational_entropy_J_per_K_mol_atoms": {"50 K": 13.2, "100 K": 26.2, "200 K": 42.0, "298 K": 51.6, "600 K": 68.9, "1000 K": 81.6}, "isochoric_heat_capacity_J_per_K_mol_atoms": {"50 K": 15.7, "100 K": 21.3, "200 K": 23.9, "298 K": 24.4, "600 K": 24.8, "1000 K": 24.9}, "isochoric_specific_heat_at_298_K_J_per_g_K": 0.143, "mean_on_site_force_constant_N_per_m": {"Ni": 95, "Bi": 62}, "rms_displacement_along_one_axis_at_298_K_Å": {"Ni": 0.121, "Bi": 0.143}, "rms_displacement_along_one_axis_at_0_K_Å": {"Ni": 0.047, "Bi": 0.041}, "rms_displacement_by_axis_at_298_K_Å": {"Ni": {"a": 0.129, "b": 0.105, "c": 0.128}, "Bi": {"a": 0.144, "b": 0.143, "c": 0.141}}}, "measured": ["Measured: Debye temperature 128 K (from the low-temperature heat capacity, on a polycrystal).", "Measured: Debye temperature 144 K (orthorhombic Pnma, calorimetric, specific heat)."], "structure": {"cell": {"a": 8.84, "b": 4.139, "c": 11.42}, "sites": [["Ni", "4c", 0.0901, 0.25, 0.0176], ["Bi", "4c", 0.3061, 0.25, 0.3873], ["Bi", "4c", 0.3828, 0.25, 0.083], ["Bi", "4c", 0.4044, 0.25, 0.6736]], "relaxed_in": "r²SCAN+rVV10", "starting_structure": "a calculated one from the Materials Project"}, "ground_state": {"method": "r²SCAN+rVV10", "program": "dft", "energy_above_hull_meV_per_atom": 13, "magnetic_order": "none"}, "notes_on_the_results": {"notes": ["The zone's boundary is listed only where a wave doubles the cell. The softest mode there has 92% of its kinetic energy on Bi, and moves the atoms mostly along a."]}, "run_times": {"this_property": ["r²SCAN+rVV10 single point, 115 runs: from 18 s (16 atoms, 128 k-points) to 16 min (32 atoms, 192 k-points) on 16 vCPUs, summing to 8.3 h.", "phonopy, phonon spectrum and thermal properties from given force constants (16 atoms): 2 s on 4 vCPUs (AMD EPYC).", "phonopy, phonon density of states from given force constants (16 atoms): 2 s on 4 vCPUs (AMD EPYC).", "phonopy, phonon dispersion from given force constants (16 atoms): 2 s on 4 vCPUs (AMD EPYC).", "Together these used 133 vCPU-hours."]}}